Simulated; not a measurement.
{"material": "amorphous C₆₅Si₁₇N₁₁H₇ at 2.891 g/cm³", "family": "covalent amorphous films", "design": {"base": "C", "second": "N", "second_percent": 11, "third": "Si", "third_percent": 17, "fourth": "H", "fourth_percent": 7, "packing": 96}, "nominal_atomic_percent": {"C": 65.0, "H": 7.0, "N": 11.0, "Si": 17.0}, "method": "Learned potentials (NEPs) cooled 6 melts of about 104 atoms (starting temperature 4000 K) at 8.8 to 35 K/ps, at the design's density. Of several coolings of each, the amorphous one of lowest energy was annealed by the learned potential PET-MAD. The amorphous ones were 6 from NEP89. r²SCAN+rVV10 then relaxed each glass's atoms at 0 K. Springs hindered gas molecules from forming while it was hot, and where there is Si they also hinder any O from bonding to C or H. The density is an input. So fast a quench leaves far more dangling bonds than a real film has, and the composition may really crystallise or unmix. VASP then calculated the cells in r²SCAN+rVV10 at one k-point, without spin. A learned potential proposes how the ions follow a strain or a field, and directions in which it slides are pinned. That can leave one cell's modulus a fifth too high. The moduli are Voigt's averages, an upper bound. Neighbours are counted within 0.4 Å of the sum of their covalent radii but not across four-membered rings, and their means are over the atoms other than hydrogen. The mean bond length averages each kind of bond's median, and leaves out bonds to hydrogen. The formation energy is from the elements' crystals and molecules, with no correction. The electrons' responses are plain r²SCAN's. The spectrum is of independent electrons on a finer mesh, with the empty bands raised by HSE06's shift. The index is at 633 nm, from ε∞ in a finite field, with that spectrum's dispersion.", "check_against_measurements": {"summary": "Against measurements on deposited films, at their measured densities, this method's mean error, and its root-mean-square error in a change, were: Young's modulus 15% high and 31% (9 cases, and 4 with no value); index 31% high and 76% (10 cases, and 7 with no value); dielectric constant κ 4% low and 23% (13 cases, and 1 with no value). Over amorphous materials of all sorts, they were 1% high and 2% for 50 bond lengths, and 1% high and 13% for 53 coordination numbers. The index did no better than predicting no change. No formation energy or thermal conductivity was compared.", "properties": {"Young's modulus": {"bar": "missed, with an error in a change of 31%, against a bar of 22% and 143% for predicting no change", "least_change_taken_as_resolved": "37%"}, "dielectric constant κ": {"bar": "missed, with an error in a change of 23%, against a bar of 15% and 40% for predicting no change", "least_change_taken_as_resolved": "27%"}, "mean bond length": {"bar": "missed, with an error in a change of 2.7% among films, against a bar of 2% and 22% for predicting no change", "least_change_taken_as_resolved": "4%"}, "mean coordination number": {"bar": "missed, with an error in a change of 13% (15% among films), against a bar of 10% and 69% for predicting no change", "least_change_taken_as_resolved": "17%"}}, "failed": {"refractive index": "an error in a change of 76%, against a bar of 3.5% and 18% for predicting no change"}}, "caution": "Some of these results are doubtful; see the notes after them.", "density_g_per_cm3": {"mean": 2.891, "standard_error": 0.0, "cells": 6}, "youngs_modulus_gpa": {"mean": 354.284, "standard_error": 7.399, "cells": 6}, "mean_coordination": {"mean": 3.541, "standard_error": 0.029, "cells": 6}, "mean_bond_length_angstrom": {"mean": 1.635, "standard_error": 0.006, "cells": 6}, "formation_energy_ev_per_atom": {"mean": 0.226, "standard_error": 0.017, "cells": 6}, "pressure_gpa": {"mean": 7.714, "standard_error": 1.543, "cells": 6}, "neighbours": {"C": {"C": {"number": 2.783, "median_distance_angstrom": 1.491}, "H": {"number": 0.103, "median_distance_angstrom": 1.089}, "N": {"number": 0.03, "median_distance_angstrom": 1.422}, "Si": {"number": 0.557, "median_distance_angstrom": 1.887}}, "H": {"C": {"number": 0.955, "median_distance_angstrom": 1.089}, "N": {"number": 0.045, "median_distance_angstrom": 1.027}}, "N": {"C": {"number": 0.176, "median_distance_angstrom": 1.422}, "H": {"number": 0.029, "median_distance_angstrom": 1.027}, "Si": {"number": 2.824, "median_distance_angstrom": 1.733}}, "Si": {"C": {"number": 2.132, "median_distance_angstrom": 1.887}, "N": {"number": 1.811, "median_distance_angstrom": 1.733}, "Si": {"number": 0.189, "median_distance_angstrom": 2.412}}}, "notes_on_the_results": {"known_limit": "A later test found that the cells of amorphous C₆₅Si₁₇N₁₁H₇ at 2.891 g/cm³ (a packing of 96) have partly unmixed. On average, C is 86% of the atoms in a cell's richer half and 41% in the other, where a random mix would give about 73% and 57%. The means over the cells may therefore depend on their size, and needn't be a uniform film's. ", "remarks": ["Cell 2 gave no response to a field. Its gap in r²SCAN is under 0.25 eV, which is too narrow for a finite field.", "Cell 3 gave no response to a field. The electrons didn't reach self-consistency.", "Cell 4 gave no response to a field. Its gap in r²SCAN is under 0.25 eV, which is too narrow for a finite field.", "HSE06's highest filled and lowest empty levels at Γ, which may be a defect's, lie 1.13, 0.24, 0.61, 0.45 eV apart in the cells. It puts the six levels on each side of the gap 0.59 eV further apart, on average, than r²SCAN does."]}, "run_times": ["melt and quenches on learned NEPs in LAMMPS, and an anneal on PET-MAD-S 1.6, 6 runs (101 to 108 atoms): 5,092 to 5,454 s each on 4 vCPUs (AMD EPYC).", "r²SCAN+rVV10 relaxation in VASP, 6 runs (101 to 108 atoms): 222 to 753 s each on 16 vCPUs (AMD EPYC, Intel Xeon).", "r²SCAN response to a field in VASP (103 atoms): 1,079 s on 16 vCPUs (AMD EPYC).", "r²SCAN+rVV10 force constants in VASP (103 atoms): 549 s on 16 vCPUs (AMD EPYC).", "r²SCAN+rVV10 elastic constants in VASP, 6 runs (101 to 108 atoms): 360 to 681 s each on 16 vCPUs (AMD EPYC, Intel Xeon).", "HSE06 levels in VASP, 4 runs (101 to 108 atoms): 45 to 105 s each on 16 vCPUs (AMD EPYC, Intel Xeon).", "r²SCAN optical spectrum in VASP, 4 runs (101 to 108 atoms): 204 to 394 s each on 16 vCPUs (AMD EPYC, Intel Xeon).", "r²SCAN response to a field in VASP, with no result, 3 runs: 48 to 3,391 s each on 16 vCPUs (AMD EPYC)."]}